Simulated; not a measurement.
{"formula": "LuC2", "space_group": "I4/mmm", "property": "relaxed structure and ground state", "method": {"name": "vdW-DF-cx", "program": "VASP 6.6.1", "in_general": "The crystal is relaxed with density functional theory in VASP, a plane-wave PAW code, using vdW-DF-cx, a nonlocal van der Waals functional, with spin. DFT starts from a learned potential's guess (PET-MAD or PET-OMat) where that lies near the starting structure, and from the starting structure too where the guess goes far. A few collinear magnetic orders are tried wherever a moment survives, and the relaxation keeps the starting symmetry unless such an order lowers it. All this is at 0 K, for perfectly ordered crystals, without zero-point energy, spin–orbit coupling or a Hubbard U. VASP gives the energies, forces and stresses, and our own optimiser moves the atoms and the cell, with the stress corrected for the finite cutoff."}, "values": {"volume_Å3_per_atom": 12.44, "density_g_per_cm3": 8.85, "formation_energy_eV_per_atom": -0.252, "band_gap_eV": 0.0, "magnetic_order": "none"}, "structure": {"cell": {"a": 3.523, "c": 6.014}, "sites": [["Lu", "2a", 0, 0, 0], ["C", "4e", 0, 0, 0.3911]], "relaxed_in": "vdW-DF-cx", "starting_structure": "a calculated one from the Materials Project", "before_relaxation": {"space_group": "I4/mmm", "cell": {"a": 3.566, "c": 6.058}, "sites": [["Lu", "2a", 0, 0, 0], ["C", "4e", 0, 0, 0.3921]]}}, "notes_on_the_results": {"notes": ["Relaxed LuC₂: space group I4/mmm, 3 atoms in the primitive cell, 12.44 Å³ per atom, 8.85 g/cm³", "Neighbours: Lu has 10 C (2 at 2.35 and 8 at 2.58 Å) and 4 Lu at 3.52 Å. C has 1 C at 1.31 Å and 5 Lu (1 at 2.35 and 4 at 2.58 Å).", "Formation energy: −0.252 eV per atom, from hcp Lu (space group P6_3/mmc) and graphite (space group P6_3/mmc).", "Magnetism: no moments. No lower state came from starting with parallel spins.", "Band gap (vdW-DF-cx): none, so it is a metal. The density of states at the Fermi level, averaged over about 0.1 eV, is 0.23 per eV per atom."]}, "run_times": {"this_calculation": ["VASP, vdW-DF-cx single point, 3 runs (3 atoms, light settings): from 14 s (600 k-points) to 28 s (600 k-points, spin-polarised) on 16 vCPUs, summing to 62 s.", "The learned potential PET-OMat, finite-difference Hessian to precondition DFT's relaxation, 2 runs (3 atoms): 13 s each on 4 vCPUs (AMD EPYC).", "VASP, vdW-DF-cx relaxation, 2 runs (3 atoms): 59 s (576 k-points, 4 steps) and 2.6 min (15×15×15 k-mesh, 3 steps) on 16 vCPUs (Intel Xeon).", "VASP, vdW-DF-cx single point with band energies (3 atoms, 1,152 k-points, bands at 307 k-points): 34 s on 16 vCPUs (AMD EPYC).", "Together these used 85 vCPU-minutes."]}}